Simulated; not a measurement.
{"formula": "Rb2GdGaSi4O12", "space_group": "C2/c", "property": "effective masses", "method": {"name": "r²SCAN without spin–orbit coupling or phonons, as the bare bands' conductivity masses, averaged over each edge's carriers at 300 K", "program": "The DFT code and BoltzTraP2 26.3.1", "known_error": "We have no test on magnets or on bands as narrow as its holes', whose masses depend strongly on the functional, and whose real carriers often hop as small polarons."}, "notes": ["A carrier's mass is the harmonic mean over directions.", "The distance to the next band is the least at one k-point, among the states within 0.1 eV of the edge.", "Spin–orbit coupling on its heavy atoms can change the masses markedly.", "The moments are held in their order, which a real crystal may have lost at 300 K. Another order, even of nearly the same energy, can halve or double a heavy mass.", "Values are capped at 50 mₑ. A heavier mass is only rough, and the interpolation's noise can make it far too light.", "The remaining notes are on the crystal's structure and ground state.", "The gap in r²SCAN is typically 20 to 30% too narrow, by our tests.", "r²SCAN can choose the wrong magnetic order, or give one to a crystal that really has none."], "caution": "The crystal's structure or ground state is in some doubt; see the notes after the results.", "values": {"electron_mass_mₑ": 0.55, "electron_masses_by_direction_mₑ": {"at 14° from c": 0.51, "along b": 0.57, "at 14° from the normal to the bc plane": 0.59}, "electron_density_of_states_mass_mₑ": 0.54, "effective_density_of_conduction_states_at_300_K_per_cm3": 1e+19, "conduction_bottom_at": "Γ", "distance_to_the_next_conduction_band_of_its_spin_eV": 0.23, "hole_mass_mₑ": 16, "hole_masses_by_direction_mₑ": {"along b": 5.9, "along c": "over 50", "normal to the bc plane": "over 50"}, "hole_density_of_states_mass_mₑ": 11, "effective_density_of_valence_states_at_300_K_per_cm3": 8.7e+20, "valence_top_at": "Γ", "distance_to_the_next_valence_band_of_its_spin_eV": 0.0}, "structure": {"cell": {"a": 26.994, "b": 7.323, "c": 14.933, "beta": 123.27}, "sites": [["Rb", "8f", 0.0353, 0.2355, 0.4545], ["Rb", "8f", 0.1916, 0.0049, 0.9657], ["Gd", "8f", 0.2309, 0.2179, 0.7505], ["Ga", "8f", 0.0697, 0.199, 0.7258], ["Si", "8f", 0.0621, 0.2708, 0.922], ["Si", "8f", 0.1194, 0.1417, 0.1605], ["Si", "8f", 0.1622, 0.4756, 0.2959], ["Si", "8f", 0.1673, 0.4705, 0.508], ["O", "8f", 0.0056, 0.3252, 0.6208], ["O", "8f", 0.0672, 0.1381, 0.8412], ["O", "8f", 0.0729, 0.0105, 0.1652], ["O", "8f", 0.0923, 0.1549, 0.0324], ["O", "8f", 0.0972, 0.4616, 0.9415], ["O", "8f", 0.1126, 0.3442, 0.2005], ["O", "8f", 0.1407, 0.312, 0.772], ["O", "8f", 0.172, 0.2935, 0.5752], ["O", "8f", 0.176, 0.4032, 0.4108], ["O", "8f", 0.1874, 0.0779, 0.2266], ["O", "8f", 0.2119, 0.3651, 0.0736], ["O", "8f", 0.2224, 0.4795, 0.2985]], "relaxed_in": "r²SCAN", "starting_structure": "a measured one from the Crystallography Open Database"}, "ground_state": {"method": "r²SCAN", "program": "dft", "energy_above_hull_meV_per_atom": 0, "magnetic_order": "antiferromagnetic", "kind_of_order_is_decided_in_this_method": false}, "notes_on_the_results": {"notes": ["Holes, whose edge lies at Γ: 5.89 mₑ along b, 59 along c and 4500 normal to the bc plane, with a harmonic mean of 16.1. Their density-of-states mass, with all bands and valleys, is 10.6 mₑ. At the edge's own wavevector, the next band of its spin lies 0.02 eV lower. Among the states within 0.1 eV of the edge, that vertical distance falls to zero.", "The remaining notes are on the crystal's structure and ground state.", "The magnetic order is undecided, since the lowest states are too close to rank with confidence.", "The gap depends on the order: in r²SCAN and on the same k-points, another state, with a net moment of 3.5 μB per formula unit, has a gap that is 0.06 eV narrower."]}, "run_times": {"this_property": ["r²SCAN single point with band energies, 10 runs (80 atoms, 40 k-points, spin-polarised): from 3.1 min (bands at 18 k-points) to 21 min (bands at 108 k-points) on 16 vCPUs, summing to 1.8 h.", "BoltzTraP2, band interpolation and Boltzmann transport (80 atoms, 44 bands, 308 irreducible k-points): 7 s on 4 vCPUs (AMD EPYC).", "Together these used 29 vCPU-hours."]}}